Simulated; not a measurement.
{"formula": "CoRuAl2", "space_group": "P4/mmm", "property": "Bader charges", "method": {"name": "r²SCAN, with Bader's analysis of the density", "program": "our DFT code", "known_error": "In our tests on over 100 crystals, our DFT code's and VASP's mean charges of an element differed by 0.01 e in the median, and by about 0.3 e at most, in perchlorates, where our DFT code's match a calculation with all the electrons."}, "notes": ["A Bader charge is not an oxidation state: in a salt it's usually smaller, and in an alloy it also counts how the atoms share the space.", "Our own script averages the atoms' charges, and gives any maximum of the density on a bond between two like atoms of a non-metal or metalloid to those atoms.", "Electrons between the atoms, as in an electride, count as an atom's unless the density has a maximum there.", "The remaining notes are on the crystal's structure and ground state.", "r²SCAN puts the magnetic metals Cr, Fe and Co too low in energy beside many of their compounds, so one that has been made can seem unstable, most of all where that element is among its competing phases."], "caution": "The crystal's structure or ground state is in some doubt; see the notes after the results.", "values": {"mean_charges_e": {"Co": -1.71, "Ru": -2.3, "Al": 2.0}, "mean_basin_volumes_Å3": {"Co": 17.6, "Ru": 21.8, "Al": 5.2}}, "structure": {"cell": {"a": 2.928, "c": 5.797}, "sites": [["Co", "1a", 0, 0, 0], ["Ru", "1b", 0, 0, 0.5], ["Al", "2h", 0.5, 0.5, 0.2423]], "relaxed_in": "r²SCAN", "starting_structure": "a calculated one from the Open Quantum Materials Database"}, "ground_state": {"method": "r²SCAN", "program": "our DFT code", "energy_above_hull_meV_per_atom": 27, "magnetic_order": "antiferromagnetic"}, "notes_on_the_results": {"notes": ["The remaining notes are on the crystal's structure and ground state.", "The crystal lies 27 meV per atom above another structure of this formula, one from the Materials Project in space group Fm-3m.", "DFT often gives a metal weak moments that the real one lacks, so this one's may not be real.", "In its magnetic order, a distortion strains the crystal by up to 0.7%, which is averaged out in the structure that is given."]}, "run_times": {"this_property": ["Our DFT code, r²SCAN single point with Bader charges (8 atoms, 2,048 k-points, spin-polarised): 1.9 min on 16 vCPUs (Intel Xeon)."]}}